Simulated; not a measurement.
{"formula": "AgP3O9", "space_group": "C222_1", "property": "relaxed structure and formation energy", "method": {"name": "r²SCAN", "program": "dft", "known_error": "On oxides and halides in our tests, it missed measured formation enthalpies by 0.07 eV per atom and volumes by 1% on average. Its competing phases and elements may have used one too. Put on one zero, their energies agreed within 0.13 meV per atom in nine of ten, but about one magnetic run in fifty ended in another state."}, "notes": ["A learned potential took the relaxation's first steps, and DFT finished it. No distortion of lower symmetry was looked for, except any that an order of spins or orbitals brings, so the crystal may be unstable against one.", "The hull is built from a list of measured and predicted phases of these elements, in the same method. Most of those were relaxed by a learned potential and then loosely by DFT, which in a few left the potential's cell as it was.", "In our tests the cohesive energies of 22 transition metals missed by 0.4 eV per atom on average, and a compound carries its elements' errors in proportion.", "A label such as P1 counts that element's sites, in the structure's order.", "The formation energy is relative to fcc Ag, black P (measured enthalpies usually start from red P or else from white P, which lies higher) and O₂ molecules.", "Our list of phases has no other structure of this formula, so none was compared.", "Its gap is called direct or indirect in the zone of the magnetic cell, which is twice as large as the crystal's primitive cell and folds its bands.", "r²SCAN can choose the wrong magnetic order, or give one to a crystal that really has none."], "caution": "Some of these results are doubtful; see the notes after them.", "values": {"formation_energy_eV_per_atom": -1.748, "energy_above_hull_meV_per_atom": 70, "cohesive_energy_eV_per_atom": 4.72, "band_gap_eV": 0.62, "gap_is_direct": false, "least_direct_gap_eV": 0.63, "density_g_per_cm3": 3.6, "volume_Å3_per_atom": 12.23, "magnetic_order": "antiferromagnetic", "kind_of_order_is_decided_in_this_method": true, "net_moment_μB_per_formula_unit": 0.0, "dimensions_of_bonding": 3, "is_polar": false, "nearest_neighbours_Å": {"P–O": 1.48, "Ag–O": 2.16}, "neighbours": {"Ag": "6 O (2 at 2.16, 2 at 2.20 and 2 at 2.24 Å) [AgO₆ octahedron, angles 81 to 107°]", "P1 and P2": "4 O at 1.48 to 1.60 Å", "O1 and O3": "2 P at 1.58 to 1.60 Å (136 to 137° apart)", "O2, O4 and O5": "1 P at 1.48 to 1.51 Å and 1 Ag at 2.16 to 2.24 Å (P–O–Ag 132 to 145°)"}, "lowest_mixture_of_other_formulas": [{"formula": "AgP2O6", "space_group": "C2/c", "share_of_atoms": 0.692, "formation_energy_eV_per_atom": -1.801, "structure_is_from": "OQMD"}, {"formula": "P2O5", "space_group": "Pnma", "share_of_atoms": 0.269, "formation_energy_eV_per_atom": -2.118, "structure_is_from": "the Materials Project"}, {"formula": "O2", "space_group": "C2/m", "share_of_atoms": 0.038, "formation_energy_eV_per_atom": -0.028, "structure_is_from": "the Materials Project"}], "energy_above_that_mixture_meV_per_atom": 70}, "structure": {"cell": {"a": 9.382, "b": 9.817, "c": 6.907}, "sites": [["Ag", "4a", 0.2106, 0, 0], ["P", "4a", 0.7165, 0, 0], ["P", "8c", 0.0067, 0.2907, 0.4634], ["O", "4b", 0, 0.3503, 0.25], ["O", "8c", 0.0323, 0.1447, 0.0232], ["O", "8c", 0.1094, 0.3822, 0.9345], ["O", "8c", 0.1527, 0.325, 0.5403], ["O", "8c", 0.2023, 0.034, 0.6802]], "relaxed_in": "r²SCAN", "before_relaxation": {"source": "a calculated one from the Alexandria database", "space_group": "C222_1", "cell": {"a": 9.594, "b": 9.982, "c": 7.137}, "sites": [["Ag", "4a", 0.2117, 0, 0], ["P", "4a", 0.7141, 0, 0], ["P", "8c", 0.0066, 0.2891, 0.4617], ["O", "4b", 0, 0.3412, 0.25], ["O", "8c", 0.0313, 0.1445, 0.0131], ["O", "8c", 0.1077, 0.3817, 0.9426], ["O", "8c", 0.1505, 0.3239, 0.5354], ["O", "8c", 0.2042, 0.0271, 0.676]]}}, "notes_on_the_results": {"notes": ["Through its 6 O, Ag shares corners with 6 P. Through its 4 O, each P shares corners with 2 Ag and 2 P (P–O–P 136 to 137°).", "Without a U, the gap in r²SCAN of a compound with moments on an open d shell can be several times too narrow."]}, "run_times": {"relaxation_and_ground_state": ["The learned potential PET-MAD, first guess at the structure, which DFT may not use (26 atoms): 12 s on 4 vCPUs (Intel Xeon).", "r²SCAN single point, 2 runs (26 atoms): 24 s (96 k-points, light settings) and 33 s (32 k-points, spin-polarised) on 4 vCPUs (AMD EPYC).", "r²SCAN single point, 14 runs (spin-polarised): from 13 s (26 atoms, 96 k-points, light settings) to 79 s (52 atoms, 54 k-points, light settings) on 16 vCPUs (AMD EPYC), summing to 7.7 min.", "r²SCAN relaxation, 2 runs (spin-polarised): 54 s (26 atoms, 128 k-points, 7 steps) and 60 s (52 atoms, 3×3×3 k-mesh, 6 steps) on 16 vCPUs (AMD EPYC).", "r²SCAN single point with band energies, 3 runs (52 atoms, 4×4×4 k-mesh, spin-polarised): from 77 s (bands at 15 k-points) to 3.5 min (bands at 77 k-points) on 16 vCPUs (AMD EPYC), summing to 7.7 min.", "Together these used 4.7 vCPU-hours."]}}